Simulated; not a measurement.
{"formula": "GdSF", "space_group": "P4/nmm", "property": "band gap", "method": {"name": "HSE06, without phonons or spin–orbit coupling", "program": "dft", "known_error": "In our tests on 150 semiconductors to which it gave 1 to 4 eV, HSE06 missed the measured gap by 0.3 eV on average, and was up to about 1 eV too narrow in ionic ones."}, "notes": ["Whether the gap is direct is judged in the zone of the magnetic cell, which is twice as large as the crystal's primitive cell and folds its bands.", "HSE06 with spin–orbit coupling isn't set up here for magnets.", "The remaining notes are on the crystal's structure and ground state.", "r²SCAN can choose the wrong magnetic order, or give one to a crystal that really has none."], "structure": {"origin_choice": 2, "cell": {"a": 3.836, "c": 6.859}, "sites": [["Gd", "2c", 0.25, 0.25, 0.2287], ["S", "2c", 0.25, 0.25, 0.6465], ["F", "2a", 0.75, 0.25, 0]], "relaxed_in": "r²SCAN", "starting_structure": "a measured one from the Crystallography Open Database"}, "values": {"band_gap_eV": 2.24, "gap_type": "direct", "least_direct_gap_eV": 2.24, "band_gap_with_spin_orbit_eV": null}, "measured": ["Measured: band gap 2.53 eV (optical absorption edge)."], "ground_state": {"method": "r²SCAN", "program": "dft", "energy_above_hull_meV_per_atom": 0, "band_gap_eV": 1.75, "magnetic_order": "antiferromagnetic"}, "run_times": {"this_property": ["HSE06 single point with band energies (12 atoms, 32 k-points, bands at 2 k-points, spin-polarised): 29 s on 16 vCPUs (AMD EPYC).", "PBEsol+U single point (12 atoms, 16 k-points, spin-polarised): 9 s on 4 vCPUs (AMD EPYC).", "HSE06 single point (12 atoms, 32 k-points, spin-polarised): 78 s on 16 vCPUs (AMD EPYC).", "Together these used 29 vCPU-minutes."]}}